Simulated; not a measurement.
{"formula": "CdIrCl6", "space_group": "C2", "property": "band gap", "method": {"name": "HSE06, without phonons or spin–orbit coupling", "program": "dft", "known_error": "In our one test on a magnet of a 4d or 5d metal HSE06's gap was about 2 eV wider than the measured one, and in 44 magnetic insulators of 3d metals it missed by 0.7 eV on average."}, "notes": ["The least direct gap is taken within one spin.", "HSE06 with spin–orbit coupling isn't set up here for magnets.", "Spin–orbit coupling, which is left out, may change this gap.", "An atomic sphere holds only a third to three quarters of a 4d or 5d ion's spin.", "Coordinates of k are in the reciprocal axes of the conventional cell.", "The remaining notes are on the crystal's structure and ground state.", "The ground state's two gaps alone don't show whether spin–orbit coupling has inverted the bands.", "Without a U, r²SCAN+rVV10 can turn an insulating oxide or halide with moments into a metal.", "The magnetic orders were compared without spin–orbit coupling, which is strong on Ir, and can change which is lowest.", "r²SCAN+rVV10 can give a metal moments that are too large, or that the real one lacks, and can choose the wrong order."], "caution": "The crystal's structure or ground state is in some doubt; see the notes after the results.", "structure": {"cell": {"a": 6.331, "b": 11.017, "c": 5.978, "beta": 110.72}, "sites": [["Cd", "2a", 0, 0, 0], ["Ir", "2a", 0, 0.3306, 0], ["Cl", "4c", 0.2229, 0.3292, 0.7652], ["Cl", "4c", 0.2293, 0.1823, 0.2458], ["Cl", "4c", 0.2273, 0.4806, 0.2436]], "relaxed_in": "r²SCAN+rVV10", "starting_structure": "a guess, made by putting other elements into another crystal's structure, and relaxing or resizing it with learned potentials"}, "values": {"band_gap_eV": 0.65, "gap_type": "indirect", "valence_top_at": "zone-boundary point k = (0, 1, 0)", "conduction_bottom_at": "Γ", "least_direct_gap_eV": 0.94, "least_direct_gap_at": "zone-boundary point k = (0, 1, 0)", "band_gap_with_spin_orbit_eV": null, "sizes_of_the_largest_moments_within_atomic_spheres_μB": {"Ir": 0.59}}, "ground_state": {"method": "r²SCAN+rVV10", "program": "dft", "energy_above_hull_meV_per_atom": 0, "band_gap_eV": 0.0, "band_gap_with_spin_orbit_eV": 0.06, "magnetic_order": "ferromagnetic", "kind_of_order_is_decided_in_this_method": false}, "notes_on_the_results": {"notes": ["Both edges belong to the minority spin.", "The structure was relaxed as a metal's, since r²SCAN+rVV10 leaves it no gap.", "The remaining notes are on the crystal's structure and ground state.", "The magnetic order is undecided, since the lowest states are too close to rank with confidence.", "Spin–orbit coupling takes the ground state's largest spin moment from 0.48 to 0.33 μB."]}, "run_times": {"this_property": ["HSE06 single point with band energies, 3 runs (8 atoms, 80 k-points, spin-polarised): from 48 s (bands at 5 k-points) to 93 s (bands at 14 k-points) on 16 vCPUs, summing to 3.6 min.", "PBEsol+U single point, 5 runs (8 atoms, 18 k-points, spin-polarised): 7 to 13 s each on 4 vCPUs (Intel Xeon), summing to 47 s.", "PBEsol+U search for the lowest filling of the orbitals (8 atoms, 18 k-points, spin-polarised, light settings): 47 s on 4 vCPUs (Intel Xeon).", "Together these used 64 vCPU-minutes."]}}